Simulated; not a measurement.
{"formula": "Hf3NiCu2Al3", "space_group": "P-62m", "property": "optical response and colour of a metal", "method": {"name": "r²SCAN", "program": "dft", "known_error": "In our tests on 21 metals, its reflectance near 633 nm missed the measured one by 4 percentage points in the median, but by 19 to 28 in copper, TiN and AuAl₂, and in an earlier test by 38 in VN."}, "notes": ["The spectrum is that of independent particles, without local fields or spin–orbit coupling. The free electrons' damping isn't calculated, but taken as 0.1 eV. The transitions between bands are smeared by 0.1 eV, and their lifetimes, which would smooth peaks and dips, are left out.", "A reflectance is a flat surface's at normal incidence, and the colour is that of its mirror reflection in daylight. They and ε are means over polarisations. The film is free-standing and has that mean ε, and the sunlight is AM1.5G. The sphere is far smaller than the wavelength, and a value for a range is a mean over photon energy.", "r²SCAN puts the filled d bands of Cu too high, so any transitions from them begin too low, in a true metal by some tenths of an eV.", "The lowest plasmon is taken as the first energy at which ε₁ rises through zero with an ε₂ under 2, or under 5 if that zero is sharp. The strongest peak of energy loss can lie far higher. Over 8 eV ε₁ often grazes zero, so the plasmon can be many eV wide, and another zero could have counted. Its energy hasn't been tested against measurement."], "values": {"unscreened_plasma_energy_of_free_electrons_eV": 2.7, "least_unscreened_plasma_energy_over_polarisations_eV": 1.85, "polarisation_of_plasmon_and_onset": "along c", "lowest_plasmon_eV": 16.19, "interband_onset_eV": null, "reflectance_percent": {"450 nm": 52, "550 nm": 53, "633 nm": 54, "650 nm": 54}, "permittivity_at_633_nm": {"ε1": 1.7, "ε2": 21}, "interband_ε2": {"0.5 eV": 45, "0.75 eV": 50, "1 eV": 39, "1.25 eV": 32, "1.5 eV": 28, "2 eV": 21, "3 eV": 14, "5 eV": 9.5}, "colour_CIELAB": {"L*": 78, "a*": 1, "b*": 1, "C*": 1}, "sunlight_absorbed_by_an_opaque_piece_percent": 44, "daylight_through_a_10_nm_film_percent": 22, "width_of_hyperbolic_range_eV": 0.0, "absorption_of_a_small_sphere_in_water_um2_per_um3": {"400 to 700 nm": 14, "700 to 1350 nm": 5.0}, "mean_interband_ε2_from_800_to_2500_nm": 39}, "structure": {"cell": {"a": 6.448, "c": 3.953}, "sites": [["Hf", "3f", 0.4128, 0, 0], ["Ni", "1a", 0, 0, 0], ["Cu", "2d", "1/3", "2/3", 0.5], ["Al", "3g", 0.7567, 0, 0.5]], "relaxed_in": "r²SCAN", "starting_structure": "a calculated one from the Open Quantum Materials Database"}, "ground_state": {"method": "r²SCAN", "program": "dft", "energy_above_hull_meV_per_atom": 0, "magnetic_order": "none"}, "notes_on_the_results": {"notes": ["The free electrons' plasma energy is 2.70 eV (1.9 across c and 3.9 along c). The plasmon is given for light polarised along c, where the crystal conducts best. That polarisation's ε₁ first rises through zero at 1.27 eV, but with an ε₂ of 16 that is too damped to count as a plasmon. The lowest zero that is sharp, or has little loss, is the plasmon at 16.19 eV.", "For light polarised along c, the ε₂ of the transitions between bands is already over 1 at 0.3 eV, the lowest energy that is looked at, so no onset is given. A clear window, in which it stays under 1 just above the plasmon, is looked for only where the plasmon lies under 5 eV.", "At 633 nm, by axis, ε is −1.4 + 22i across c and 7.9 + 20i along c. Depending on the polarisation, it reflects 56% across c and 49% along c, a contrast of 8 points by the unrounded values.", "The absorption of a small sphere of it in water has no strong, clear peak between 0.5 and 5 eV, but rises to 49 μm² per μm³ by 5 eV. The sphere's plasmon needs ε₁ near −3.5 and a small ε₂.", "From 3.22 eV to 4.54 eV, ε₁ is negative for one polarisation and positive for another, and that is the widest of several such stretches. But to count as hyperbolic it has to be larger in size than ε₂ in both, and no such range is 0.05 eV wide. Within that stretch it comes nearest at 3.89 eV, where ε is −2.8 + 10i across c and 2.3 + 7.6i along c."]}, "run_times": {"this_property": ["r²SCAN single point with independent-particle optics (9 atoms, 539 k-points, 136 bands, k·p interpolation between the k-points): 93 s on 4 vCPUs (AMD EPYC)."]}}